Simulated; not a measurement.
{"formula": "Fe3NiAs4", "space_group": "Pm", "property": "magnetic moments under pressure", "method": {"name": "r²SCAN, from cells of slightly less and more volume with the shape and atoms relaxed, at 0 K", "program": "dft", "known_error": "In our tests of r²SCAN on three strongly magnetic metals, the net moment's fall with pressure was within 12% of the measured one in two of them, but three times too small in YFe₂, and in 29 crystals whose d ln m/d ln V was 1 or more, another meta-GGA found no magnetic order in half, and typically differed by a factor of two in the rest."}, "notes": ["The remaining notes are on the crystal's structure and ground state.", "r²SCAN puts the magnetic metals Cr, Fe and Co too low in energy beside many of their compounds, so one that has been made can seem unstable, most of all where that element is among its competing phases.", "r²SCAN can give a metal moments that are too large, or that the real one lacks, and can choose the wrong order."], "values": {"log_moment_slope_with_log_volume": 2.29, "hydrostatic_bulk_modulus_GPa": 98.7}, "structure": {"cell": {"a": 5.462, "b": 3.387, "c": 6.072, "beta": 89.84}, "sites": [["Fe", "1a", 0, 0, 0], ["Fe", "1a", 0.4963, 0, 0.0974], ["Fe", "1b", 0.4909, 0.5, 0.5041], ["Ni", "1b", -0.0087, 0.5, 0.5877], ["As", "1a", 0.1989, 0, 0.3749], ["As", "1a", 0.7019, 0, 0.7189], ["As", "1b", 0.2891, 0.5, 0.8703], ["As", "1b", 0.7864, 0.5, 0.2187]], "relaxed_in": "r²SCAN", "starting_structure": "a calculated one from the Materials Project"}, "ground_state": {"method": "r²SCAN", "program": "dft", "energy_above_hull_meV_per_atom": 32, "magnetic_order": "ferrimagnetic"}, "notes_on_the_results": {"notes": ["With 2% less and more volume (steps of 0.02 in ln V), and the shape and atoms relaxed, in the same magnetic order, the pressure changes by +2.09 and −1.86 GPa, which is a bulk modulus of 98.7 GPa. Each 1% of volume changes a by 0.22%, b by 0.42% and c by 0.36%, and the angles too.", "The integral of the spin density's size, which is 0.90 μB per atom, changes by −4.65% when squeezed and by +4.50% when stretched, so d ln m/d ln V is 2.29. The net moment changes by −0.012 and +0.009 μB per formula unit."]}, "run_times": {"this_property": ["r²SCAN relaxation in a fixed cell, 7 runs (8 atoms, 770 k-points, spin-polarised): from 55 s (2 steps) to 2.4 min (4 steps) on 16 vCPUs, summing to 11 min."]}}